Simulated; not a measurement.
{"formula": "Pd2InSn", "space_group": "Pmmn", "property": "optical response and colour of a metal", "method": {"name": "r²SCAN", "program": "dft", "known_error": "In our tests on 21 metals, its reflectance near 633 nm missed the measured one by 4 percentage points in the median, but by 19 to 28 in copper, TiN and AuAl₂, and in an earlier test by 38 in VN."}, "notes": ["The spectrum is that of independent particles, without local fields or spin–orbit coupling. The free electrons' damping isn't calculated, but taken as 0.1 eV. The transitions between bands are smeared by 0.1 eV, and their lifetimes, which would smooth peaks and dips, are left out.", "The lowest plasmon is taken as the first energy at which ε₁ rises through zero with an ε₂ under 2, or under 5 if that zero is sharp. The strongest peak of energy loss can lie far higher. Over 8 eV ε₁ often grazes zero, so the plasmon can be many eV wide, and another zero could have counted. Its energy hasn't been tested against measurement."], "values": {"unscreened_plasma_energy_of_free_electrons_eV": 6.87, "least_unscreened_plasma_energy_over_polarisations_eV": 5.15, "polarisation_of_plasmon_and_onset": "along a", "lowest_plasmon_eV": 9.58, "interband_onset_eV": null, "reflectance_percent": {"450 nm": 57, "550 nm": 60, "633 nm": 62, "650 nm": 63}, "permittivity_at_633_nm": {"ε1": -9.0, "ε2": 6.1}, "interband_ε2": {"0.5 eV": 54, "0.75 eV": 36, "1 eV": 26, "1.25 eV": 13, "1.5 eV": 8.1, "2 eV": 5.5, "3 eV": 10, "5 eV": 5.6}, "plasmonic_quality_−ε1/ε2_at_633_nm": 1.5, "colour_CIELAB": {"L*": 82, "a*": 2, "b*": 3, "C*": 3}, "sunlight_absorbed_by_an_opaque_piece_percent": 28, "daylight_through_a_10_nm_film_percent": 36, "width_of_hyperbolic_range_eV": 0.33, "absorption_of_a_small_sphere_in_water_um2_per_um3": {"400 to 700 nm": 19, "700 to 1350 nm": 5.8}, "mean_interband_ε2_from_800_to_2500_nm": 25}, "structure": {"origin_choice": 2, "cell": {"a": 4.049, "b": 5.583, "c": 7.136}, "sites": [["Pd", "4e", 0.25, 0.5002, 0.2443], ["In", "2a", 0.25, 0.25, 0.5783], ["Sn", "2b", 0.25, 0.75, 0.9173]], "relaxed_in": "r²SCAN", "starting_structure": "a calculated one from the Alexandria database"}, "ground_state": {"method": "r²SCAN", "program": "dft", "energy_above_hull_meV_per_atom": 46, "magnetic_order": "none"}, "notes_on_the_results": {"notes": ["A reflectance is a flat surface's at normal incidence, and the colour is that of its mirror reflection in daylight. They and ε are means over polarisations. The film is free-standing, and the sunlight is AM1.5G. The sphere is far smaller than the wavelength, and a value for a range is a mean over photon energy.", "The crystal is so anisotropic that the film is calculated from the whole tensor of ε, and not from its mean. The film's value is the daylight that passes through flat grains which are much wider than the wavelength, averaged over all their orientations, for unpolarised light that falls face on. A single crystal 10 nm thick would pass 31 to 40%, depending on its orientation. A film whose grains are far smaller than its thickness would pass 37%, by Bruggeman's effective medium. We haven't tested either model of the grains against a measured film, and grains of a size between them can give a value outside both.", "The free electrons' plasma energy is 6.87 eV (8.0 along a, 5.1 along b and 7.2 along c). The plasmon is given for light polarised along a, where the crystal conducts best. That polarisation's ε₁ first rises through zero at 9.07 eV, but with an ε₂ of 2.0 that is too damped to count as a plasmon. With such a loss a zero counts only if its width is under a fifth of its energy, and this one's width is 5.01 eV. The lowest zero that is sharp, or has little loss, is the plasmon at 9.58 eV.", "Up to 8 eV, the mean ε₂ of the transitions between bands has a local peak of 13 at 2.7 eV. For light polarised along a, the ε₂ of the transitions between bands is already over 1 at 0.3 eV, the lowest energy that is looked at, so no onset is given. A clear window, in which it stays under 1 just above the plasmon, is looked for only where the plasmon lies under 5 eV.", "At 633 nm, by axis, ε is −16 + 7.1i along a, 4.7 + 4.1i along b and −16 + 7.2i along c. Depending on the polarisation, it reflects 83% along a, 22% along b and 82% along c, a contrast of 61 points.", "Between 0.5 and 5 eV, a small sphere of it in water absorbs with its most prominent peak at 1.67 eV, where its cross-section for each volume is 13 μm² per μm³ and ε is −2.2 + 4.9i for the polarisation that absorbs most. By 5 eV that cross-section has risen further, to 94. The sphere's plasmon needs ε₁ near −3.5 and a small ε₂.", "From 1.94 eV to 2.27 eV the crystal is hyperbolic: ε₁ is negative for one polarisation and positive for another, and in both larger in size than ε₂. The loss matters least at 2.12 eV, where ε is −12 + 7.0i along a, 9.4 + 5.8i along b and −12 + 7.6i along c. Its lower end is set by the positive ε₁, and just beyond it ε is 4.0 + 4.0i along b. Its upper end is set by the positive ε₁, and just beyond it ε is 11 + 11i along b.", "The remaining notes are on the crystal's structure and ground state.", "The crystal's relaxation began in space group P2_1/m with 8 atoms in the primitive cell, and ended within 0.03 Å of the higher symmetry of space group Pmmn.", "Another structure of this formula, one from Alexandria in space group P2_1/c, lies 22 meV per atom below the crystal."]}, "run_times": {"this_property": ["r²SCAN single point with independent-particle optics (8 atoms, 378 k-points, 189-point k-mesh for the optics, 133 bands, k·p interpolation between the k-points): 4.8 min on 4 vCPUs (Intel Xeon)."]}}